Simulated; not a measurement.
{"formula": "SrWO4", "space_group": "I4_1/a", "property": "surface energy and band edges", "of": {"face": "(1 1 2)", "termination": "O, with O at 0.91 Å beneath it as cut"}, "method": {"name": "r²SCAN on a slab, with HSE06 for the band edges that are marked so", "program": "dft", "known_error": "In our tests on ten faces, ionisation energies were on average 0.4 eV off in HSE06 and 0.8 in r²SCAN, and up to 1.1 and 1.7 too low (MgO), and seven faces' affinities 0.3 and 0.4 eV off on average, and up to 0.9 and 1.2; the surface energy is untested."}, "notes": ["The band edges are the crystal's own, and leave out the face's states in the gap.", "The cut isn't flat, but goes round some atoms.", "The cut breaks 14.7 Sr–O (2.58 to 2.62 Å) bonds per nm², for the two new faces together.", "The slab is bare and stoichiometric. A learned potential (PET-OMat) chose its cut and starting positions, from which r²SCAN relaxed it, with its middle held. A reconstruction may have been missed.", "The values leave out spin–orbit coupling.", "The remaining notes are on the crystal's structure and ground state.", "In a wide-gap oxide of Ti, V, Nb, Ta, Mo or W, the gap in r²SCAN is typically 0 to 15% below the measured edge of absorption, by our tests."], "values": {"surface_energy_J_per_m2": 0.64, "ionisation_energy_eV": 7.69, "electron_affinity_eV": 2.72, "ionisation_energy_hse06_eV": 8.47, "electron_affinity_hse06_eV": 2.39, "gap_at_face_eV": 4.63, "filled_surface_states_above_valence_top_eV": 0.34, "tensile_surface_stress_averaged_over_directions_N_per_m": 0.4, "outer_atoms_move_out_from_slab_middle_A": {"O": -0.06}}, "structure": {"origin_choice": 2, "cell": {"a": 5.431, "c": 11.936}, "sites": [["Sr", "4a", 0, 0.25, 0.125], ["W", "4b", 0, 0.25, 0.625], ["O", "16f", 0.1411, 0.015, 0.7076]], "relaxed_in": "r²SCAN", "starting_structure": "a calculated one from the Materials Project", "slab": {"atoms": 72, "thickness_A": 19.4, "surface_cell": {"a": 7.1, "b": 7.68, "gamma": 90.0}}}, "ground_state": {"method": "r²SCAN", "program": "dft", "energy_above_hull_meV_per_atom": 0, "magnetic_order": "none"}, "run_times": {"this_property": ["The learned potential PET-OMat, screening and relaxations of candidate slabs, 3 runs (at most 128 atoms): from 2.1 min (1 face) to 9.5 min (13 faces) on 16 vCPUs, summing to 14 min.", "r²SCAN relaxation in a fixed cell, 6 runs (9 k-points, cell with vacuum): from 13 s (24 atoms, 5 steps) to 2.2 min (72 atoms, 4 steps) on 16 vCPUs (AMD EPYC), summing to 5.0 min.", "r²SCAN single point, 6 runs: from 4 s (12 atoms, 60 k-points) to 14 s (36 atoms, 6 k-points, cell with vacuum) on 4 vCPUs (AMD EPYC), summing to 49 s.", "r²SCAN single point, 6 runs (cell with vacuum): from 9 s (36 atoms, 12 k-points) to 30 s (72 atoms, 9 k-points) on 16 vCPUs (AMD EPYC), summing to 96 s.", "r²SCAN single point with band energies, 3 runs (cell with vacuum): from 41 s (36 atoms, 16 k-points, bands at 38 k-points) to 3.0 min (72 atoms, 9 k-points, bands at 20 k-points) on 16 vCPUs, summing to 4.6 min.", "r²SCAN single point with band energies, 2 runs (12 atoms, bands at 1 k-point): 2 s (32 k-points) and 3 s (4×4×4 k-mesh) on 4 vCPUs (AMD EPYC).", "HSE06 single point with band energies (12 atoms, 32 k-points, bands at 1 k-point): 13 s on 16 vCPUs (AMD EPYC).", "HSE06 single point, 3 runs (cell with vacuum): from 87 s (24 atoms, 9 k-points) to 9.3 min (48 atoms, 4 k-points) on 16 vCPUs (AMD EPYC), summing to 13 min.", "Together these used 10 vCPU-hours.", "These runs were for 3 cuts of its faces together."]}}